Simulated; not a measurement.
{"formula": "LiZnI3", "space_group": "P-1", "property": "one free layer's structure and bands, and the energy to peel it off the crystal", "method": {"name": "r²SCAN+rVV10, with HSE06 for the gap that is marked so", "program": "dft", "known_error": "In our tests its exfoliation energies lay within the wide scatter of measurements for three crystals and 35% under the one measurement for a fourth, the gaps of 11 monolayers were on average a fifth narrower than tunnelling spectra give on a substrate (which itself narrows them), and the ionisation energies of three dichalcogenides were within 0.15 eV of the usual values on a substrate, so that with the narrow gaps their affinities came out 0.4 to 0.6 eV too large, while wide-gap BN's ionisation energy was 1.5 eV too small. Those tests were all without HSE06."}, "notes": ["Here k is in the reciprocal vectors of the layer's cell.", "The layer's other figures leave out spin–orbit coupling.", "The shortest contact between the crystal's layers is I–I.", "The layer was relaxed with about 14 Å of vacuum between its images, keeping its symmetry, and wasn't tested for distortions or unstable vibrations. Its cell is converged to about 0.3% by its stress, with any steps made between relaxations in fixed cells.", "The space group and the ground state are the bulk crystal's, as are the sizes of the errors in the later notes, though their warnings about the method hold for the layer too.", "The remaining notes are on the crystal's structure and ground state.", "The gap of a halide in r²SCAN+rVV10 is typically 25 to 35% too narrow, by our tests.", "With spin–orbit coupling a gap in r²SCAN+rVV10 is usually too narrow, so it needn't be nearer the real one than the gap without."], "caution": "Some of these results are doubtful; see the notes after them.", "values": {"exfoliation_energy_meV_per_Å2": 9.8, "exfoliation_energy_meV_per_atom": 49, "exfoliation_energy_from_a_better_stacking_meV_per_Å2": 10.9, "layer_band_gap_eV": 3.82, "layer_gap_is_direct": false, "layer_least_direct_gap_eV": 3.99, "layer_valence_top_at": "Γ", "layer_conduction_bottom_at": "a point near k = (0.3, −0.64)", "layer_band_gap_hse06_eV": 4.49, "layer_band_gap_with_spin_orbit_eV": 3.59, "layer_ionisation_energy_eV": 6.63, "layer_electron_affinity_eV": 2.81, "layer_magnetic_order": "none", "layer_thickness_between_outermost_nuclei_Å": 4.26, "layer_strain_when_freed_percent": {"least": -0.6, "greatest": -0.4}, "layer_spacing_in_the_crystal_Å": 7.15, "shortest_contact_between_layers_Å": 4.08}, "structure": {"free_layer": {"layer_group_in_its_standard_setting": "p-1", "cell": {"a": 7.51, "b": 7.539, "gamma": 119.39}, "columns": ["element", "x", "y", "height_Å"], "atoms": [["Li", 0.1525, 0.1945, -1.023], ["Li", 0.8475, 0.8055, 1.023], ["Zn", 0.4829, 0.8143, -1.1], ["Zn", 0.5171, 0.1857, 1.1], ["I", 0.1651, 0.5248, -2.132], ["I", 0.8235, 0.8242, -1.75], ["I", 0.5179, 0.1788, -1.601], ["I", 0.4821, 0.8212, 1.601], ["I", 0.1765, 0.1759, 1.75], ["I", 0.8349, 0.4753, 2.132]], "relaxed_in": "r²SCAN+rVV10"}, "bulk_crystal": {"cell": {"a": 7.585, "b": 7.54, "c": 7.154, "alpha": 91.98, "beta": 89.44, "gamma": 119.42}, "sites": [["Li", "2i", 0.1892, 0.1568, 0.1446], ["Zn", "2i", 0.1863, 0.5142, 0.8551], ["I", "2i", 0.1747, 0.1736, 0.7546], ["I", "2i", 0.1716, 0.518, 0.2324], ["I", "2i", 0.4762, 0.8341, 0.7274]], "relaxed_in": "r²SCAN+rVV10", "starting_structure": "a calculated one from the Alexandria database"}}, "ground_state": {"method": "r²SCAN+rVV10", "program": "dft", "energy_above_hull_meV_per_atom": 37, "magnetic_order": "none"}, "notes_on_the_results": {"notes": ["By an estimate from runs of rigid layers, the crystal would gain 1.1 meV/Å² by sliding its layers to another stacking.", "Where the edges lie is less sure than the gap, since other valleys may come close.", "In HSE06, by the DFT code, at the same positions and without spin–orbit coupling, the layer's gap is 4.49 eV, indirect by 0.19 eV. The crystal's gap in HSE06 is 4.13 eV.", "In the DFT code's r²SCAN+rVV10, the layer's gap is 3.59 eV with spin–orbit coupling and 3.82 eV without.", "The remaining notes are on the crystal's structure and ground state.", "The crystal's relaxation moved far from the starting structure."]}, "run_times": {"this_property": ["r²SCAN+rVV10 single point, 13 runs (10 atoms): from 18 s (36 k-points) to 26 s (9 k-points, cell with vacuum) on 4 vCPUs (Intel Xeon), summing to 4.3 min.", "r²SCAN+rVV10 relaxation in a fixed cell, 5 runs (10 atoms, 9 k-points, cell with vacuum): from 5 s (4 steps) to 12 s (5 steps) on 16 vCPUs, summing to 43 s.", "r²SCAN+rVV10 single point with band energies, 6 runs (10 atoms, 9 k-points, cell with vacuum): from 7 s (bands at 17 k-points) to 42 s (bands at 55 k-points) on 16 vCPUs, summing to 92 s.", "HSE06 single point with band energies (10 atoms, 9 k-points, bands at 3 k-points, cell with vacuum): 17 s on 32 vCPUs (Intel Xeon).", "HSE06 single point with band energies (10 atoms, 3×3×3 k-mesh, bands at 4 k-points): 17 s on 16 vCPUs (AMD EPYC).", "r²SCAN+rVV10+SOC single point with band energies, 2 runs (10 atoms, 9 k-points, cell with vacuum): 17 s (with a search for the band edges over many further k-points) and 21 s (bands at 16 k-points) on 16 vCPUs (AMD EPYC).", "Together these used 77 vCPU-minutes."]}}